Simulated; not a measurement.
{"formula": "C11H13ClN2O2", "space_group": "P2_1", "property": "refractive index and optical absorption", "method": {"name": "r²SCAN+rVV10 by independent particles, moved to HSE06's gap, without excitons, local fields, phonons or spin–orbit coupling", "program": "dft", "known_error": "In our tests on three crystals of molecules or rare-gas atoms the refractive index was 6 to 9% too high, partly because their relaxed cells are denser than the measured ones."}, "notes": ["Local fields, which are strong in a molecule or a molecular ion, would lower the index most along its bonds, and can halve the birefringence, though they hardly changed a carbonate's.", "The onsets rest on HSE06's gap, which is too narrow in such crystals, and leave out excitons, which lower a real edge and so take back much of that error, or reverse it. In our two tests, that gap lay 0.3 and 0.4 eV above the measured edge of absorption.", "Coordinates of k are in the reciprocal axes of the conventional cell.", "The remaining notes are on the crystal's structure and ground state.", "In a crystal of molecules, the gap in r²SCAN+rVV10 was typically 35 to 45% narrower than by G₀W₀ in our tests."], "values": {"refractive_index_at_long_wavelengths": 1.75, "electronic_permittivity": 3.07, "refractive_index_at_589_nm": 1.8, "refractive_index_at_589_nm_by_polarisation": {"at 5° from c": 1.67, "along b": 1.78, "nearly perpendicular to the bc plane": 1.93}, "birefringence_at_long_wavelengths": 0.224, "birefringence_at_589_nm": 0.262, "abbe_number": 22, "onset_of_direct_absorption_at_1_per_μm_eV": 4.17, "onset_above_band_gap_eV": 0.0, "onset_of_direct_absorption_at_10_per_μm_eV": 4.21, "direct_absorption_at_589_nm_per_μm": 0, "efficiency_of_an_ideal_solar_cell_0.5_μm_thick_by_direct_absorption_percent": 0.0}, "structure": {"cell": {"a": 7.394, "b": 5.247, "c": 14.329, "beta": 99.12}, "sites": [["C", "2a", 0.0016, 0, 0.3384], ["C", "2a", 0.0213, 0.7832, 0.3986], ["C", "2a", 0.1562, 0.1463, 0.3293], ["C", "2a", 0.188, 0.5172, 0.7023], ["C", "2a", 0.1899, 0.7095, 0.4492], ["C", "2a", 0.2738, 0.3148, 0.6666], ["C", "2a", 0.2721, 0.7167, 0.7703], ["C", "2a", 0.3089, 0.6305, 0.8737], ["C", "2a", 0.3237, 0.0728, 0.3791], ["C", "2a", 0.3408, 0.8577, 0.4383], ["C", "2a", 0.4406, 0.4081, 0.89], ["H", "2a", 0.0415, 0.7051, 0.8927], ["H", "2a", 0.079, 0.3917, 0.8775], ["H", "2a", 0.1545, 0.532, 0.9799], ["H", "2a", 0.1463, 0.312, 0.2837], ["H", "2a", 0.1787, 0.0233, 0.5677], ["H", "2a", 0.1825, 0.8834, 0.7663], ["H", "2a", 0.2031, 0.5415, 0.4938], ["H", "2a", 0.323, 0.8082, 0.1365], ["H", "2a", 0.3692, 0.7897, 0.917], ["H", "2a", 0.4035, 0.7816, 0.7535], ["H", "2a", 0.4163, 0.2605, 0.6793], ["H", "2a", 0.4451, 0.1823, 0.372], ["H", "2a", 0.4746, 0.8054, 0.4758], ["O", "2a", 0.4092, 0.2148, 0.9313], ["O", "2a", 0.4101, 0.9544, 0.1467], ["N", "2a", 0.1361, 0.5588, 0.9072], ["N", "2a", 0.1487, 0.1752, 0.6062], ["Cl", "2a", 0.111, 0.5607, 0.1247]], "relaxed_in": "r²SCAN+rVV10", "starting_structure": "a measured one from the Crystallography Open Database"}, "ground_state": {"method": "r²SCAN+rVV10", "program": "dft", "energy_above_hull_meV_per_atom": 155, "magnetic_order": "none"}, "notes_on_the_results": {"notes": ["Every transition is moved up by 0.71 eV, which makes the least direct gap 4.17 eV, as in HSE06. That is also its band gap.", "The transition across r²SCAN+rVV10's least direct gap, at a point near k = (0.01, 0.46, 0.1), is allowed: its Kane energy 2|p|²/m is 1.20 eV, as a mean over polarisations. That is summed over the 2 transitions within about 0.03 eV of the lowest. Another strong transition lies only 0.04 eV higher, and isn't counted.", "Some polarisation reaches 1 per μm at 4.17 eV, and at 4.60 eV all of them do, a spread of 0.42 eV. The first polarisation lies along b and the last at 28° from c, 90° apart.", "Up to 11 eV, the mean ε₂, smoothed by 0.1 eV, has peaks of 3.5 at 5.4 eV, 1.7 at 6.1 eV and 2.1 at 7.8 eV."]}, "run_times": {"this_property": ["HSE06 single point with band energies (58 atoms, 12 k-points, bands at 8 k-points): 36 s on 16 vCPUs (AMD EPYC).", "r²SCAN+rVV10 single point with independent-particle optics (58 atoms, 36 k-points, 18-point k-mesh for the optics, 222 bands, k·p interpolation between the k-points): 39 s on 16 vCPUs (AMD EPYC).", "r²SCAN+rVV10 single point with independent-particle optics (58 atoms, 36 k-points, 1 k-point for the optics, 80 empty bands): 63 s on 16 vCPUs (Intel Xeon).", "Together these used 37 vCPU-minutes."]}}